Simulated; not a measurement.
{"formula": "CuCoMnTe3", "space_group": "P2_1/m", "property": "orbital make-up of the electronic states", "method": {"name": "r²SCAN+rVV10, with Löwdin's projections of the states", "program": "our DFT code", "known_error": "In our tests on 61 crystals, our DFT code and VASP agreed within 0.05 eV on a centre and 1 point on a share nine times in ten, but another choice of orbitals often changes a share by 10 to 60% of itself, and typically moves a centre by 0.1 eV, or by 0.3 for an early metal's d and 0.7 for a metal's p."}, "notes": ["Our DFT code projects the states on free atoms' orbitals, made orthogonal by Löwdin's method, and our own script averages over energy, so counts and shares are approximate.", "A shell's centre is the mean energy of the middle 80% of its filled states, over all its element's atoms, and its marks are the means around their 10% and 90% points. Its count includes its share of the bonds, so a formally empty shell has one too.", "Energies are from the Fermi level, and states are counted down to −12 eV, or −17 for Te 5s and Te 5p. A shell may have gaps between its marks, so its centre is a mean and needn't be a level. Weight in a distant band can pull a mark far out, and the centre too.", "Densities of states are of both spins, and are converged to about 5%, except beside narrow peaks and in dips. Those at the Fermi level are averaged over about 0.1 eV, so beside a steep edge they take in its tail.", "The rest of the states lies in shells that aren't named, such as most elements' outer s, or in no orbital, as between the atoms. Most metals' empty p shells aren't projected on, so their neighbours' counts and shares take in part of that weight.", "These states are calculated without spin–orbit coupling, which would split Te 5p.", "The remaining notes are on the crystal's structure and ground state.", "r²SCAN+rVV10 can give a metal moments that are too large, or that the real one lacks, and can choose the wrong order."], "structure": {"cell": {"a": 7.623, "b": 3.786, "c": 10.237, "beta": 105.97}, "sites": [["Cu", "2e", 0.087, 0.25, 0.0828], ["Co", "2e", 0.5378, 0.25, 0.4319], ["Mn", "2e", 0.7212, 0.25, 0.7021], ["Te", "2e", 0.0795, 0.25, 0.8275], ["Te", "2e", 0.2284, 0.25, 0.4982], ["Te", "2e", 0.4425, 0.25, 0.1758]], "relaxed_in": "r²SCAN+rVV10", "starting_structure": "a calculated one from the Open Quantum Materials Database"}, "values": {"filled_shells": {"Cu 3d": {"electrons_per_atom": 9.7, "centre_eV": -2.8, "lower_mark_eV": -3.9, "upper_mark_eV": -1.4}, "Co 3d": {"electrons_per_atom": 7.8, "centre_eV": -2.79, "lower_mark_eV": -4.7, "upper_mark_eV": -0.8}, "Mn 3d": {"electrons_per_atom": 5.5, "centre_eV": -3.16, "lower_mark_eV": -4.6, "upper_mark_eV": -1.2}, "Te 5s": {"electrons_per_atom": 1.9, "centre_eV": -11.41, "lower_mark_eV": -12.3, "upper_mark_eV": -6.9}, "Te 5p": {"electrons_per_atom": 4.5, "centre_eV": -3.03, "lower_mark_eV": -5.3, "upper_mark_eV": -0.7}}, "states_at_the_fermi_level_per_eV_per_atom": 0.3, "mean_states_per_eV_per_atom_in_ranges_from_the_fermi_level": {"−1.5 to 0 eV": 0.79, "−0.3 to 0 eV": 0.44, "0 to 0.3 eV": 0.32, "0 to 1.5 eV": 0.45}, "shares_at_the_fermi_level_percent": {"Te 5p": 52, "Co 3d": 23, "Cu 3d": 10, "Mn 3d": 9, "Te 5s": 1, "the rest": 6}, "states_at_the_fermi_level_per_eV_per_atom_of_its_element": {"Cu 3d": 0.18, "Co 3d": 0.42, "Mn 3d": 0.17, "Te 5s": 0.004, "Te 5p": 0.31}}, "ground_state": {"method": "r²SCAN+rVV10", "program": "our DFT code", "energy_above_hull_meV_per_atom": 78, "magnetic_order": "ferrimagnetic"}, "notes_on_the_results": {"notes": ["Within 1.5 eV of the Fermi level the density of states, per eV and atom and averaged over about 0.1 eV, is highest (1.08) at −0.75 eV. Within 1.5 eV of the Fermi level it is lowest (0.27) at +0.10 eV."]}, "run_times": {"this_property": ["Our DFT code, r²SCAN+rVV10 single point with density of states (12 atoms, 180 k-points, 1,071-point k-mesh for the density of states, spin-polarised): 2.5 min on 16 vCPUs (AMD EPYC)."]}}